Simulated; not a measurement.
{"formula": "EuCdGeSe4", "space_group": "Ama2", "property": "magnetic order and moments", "units": {"net spin moment": "μB per formula unit", "spin moment of Eu": "μB"}, "notes": ["An atom's calculated moment is the spin within a sphere whose radius is about 0.4 of its shortest bond. That isn't what is measured: in an ionic crystal it leaves out part of the ion's spin, a tenth in one test. So no difference from a measured moment is worked out.", "A ground state's magnetic order is among collinear orders.", "A ground state's net spin moment is of the spins alone.", "A ground state's spin moment of Eu is of the spin within an atomic sphere.", "A hybrid's magnetic order is among a few collinear orders from r²SCAN's search.", "The starting structure is a measured one from the Crystallography Open Database, with 14 atoms in the primitive cell.", "Each ground state has the lowest of a few collinear magnetic orders, which needn't be the real crystal's.", "A method without structure_from relaxed the crystal itself. Its time sums all of its runs on this crystal, with any search of magnetic orders. A method with structure_from starts from that ground state, whose runs its time leaves out, and so does one with relaxed_again_from, which then relaxes the crystal by its own method. Runs on elements and free atoms, which many crystals share, are mostly left out too. Machines differ, so like runs' times can differ severalfold. K-points are counted before symmetry."], "notes_on_several_methods": [{"methods": ["LDA", "AM05", "PBEsol in VASP 6.6.1", "rVV10", "vdW-DF-cx", "vdW-DF2"], "note": "The ground state's runs didn't search the filling of the open d or f shell, so a state of lower energy, perhaps with a gap, may have been missed."}], "caution": "Some of these results are doubtful; see the notes after them.", "calculated": {"the local density approximation": [{"method": "LDA", "program": "our DFT code", "qualified_as": {"net spin moment": "in its own antiferromagnetic order"}, "values": {"magnetic order": "antiferromagnetic", "net spin moment": 0.0, "spin moment of Eu": 6.72}, "vCPU_hours": 2.2, "longest_run": "Our DFT code, LDA single point with band energies (14 atoms, 256 k-points, bands at 25 k-points, spin-polarised): 83 s on 16 vCPUs (Intel Xeon)"}], "GGAs": [{"method": "AM05", "program": "VASP 6.6.1", "qualified_as": {"net spin moment": "in its own antiferromagnetic order"}, "caution": "Some of these results are doubtful; see the notes after them.", "values": {"magnetic order": "antiferromagnetic", "net spin moment": 0.0, "spin moment of Eu": 6.75}}, {"method": "BLYP", "program": "our DFT code", "qualified_as": {"net spin moment": "in its own antiferromagnetic order"}, "values": {"magnetic order": "antiferromagnetic", "net spin moment": 0.0, "spin moment of Eu": 6.84}, "vCPU_hours": 2.5, "longest_run": "Our DFT code, BLYP single point with band energies (14 atoms, 108 k-points, bands at 79 k-points, spin-polarised): 1.8 min on 16 vCPUs (Intel Xeon)"}, {"method": "PBE", "program": "VASP 6.6.1", "qualified_as": {"net spin moment": "in its own antiferromagnetic order"}, "values": {"magnetic order": "antiferromagnetic", "net spin moment": 0.0, "spin moment of Eu": 6.78}}, {"method": "PBE", "program": "our DFT code", "qualified_as": {"net spin moment": "in its own antiferromagnetic order"}, "values": {"magnetic order": "antiferromagnetic", "net spin moment": 0.0, "spin moment of Eu": 6.8}, "vCPU_hours": 1.8, "longest_run": "Our DFT code, PBE single point (14 atoms, 128 k-points, spin-polarised, light settings): 58 s on 4 vCPUs (AMD EPYC)"}, {"method": "PBEsol", "program": "our DFT code", "qualified_as": {"net spin moment": "in its own antiferromagnetic order"}, "values": {"magnetic order": "antiferromagnetic", "net spin moment": 0.0, "spin moment of Eu": 6.75}, "vCPU_hours": 2.7, "longest_run": "Our DFT code, PBEsol single point (14 atoms, 144 k-points, spin-polarised, light settings): 96 s on 4 vCPUs (Intel Xeon)"}, {"method": "PBEsol", "program": "VASP 6.6.1", "qualified_as": {"net spin moment": "in its own antiferromagnetic order"}, "values": {"magnetic order": "antiferromagnetic", "net spin moment": 0.0, "spin moment of Eu": 6.72}}, {"method": "revPBE", "program": "our DFT code", "qualified_as": {"net spin moment": "in its own antiferromagnetic order"}, "values": {"magnetic order": "antiferromagnetic", "net spin moment": 0.0, "spin moment of Eu": 6.84}, "vCPU_hours": 3.3, "longest_run": "Our DFT code, revPBE single point (14 atoms, 128 k-points, spin-polarised, light settings): 1.9 min on 4 vCPUs (Intel Xeon)"}, {"method": "RPBE", "program": "our DFT code", "qualified_as": {"net spin moment": "in its own antiferromagnetic order"}, "values": {"magnetic order": "antiferromagnetic", "net spin moment": 0.0, "spin moment of Eu": 6.86}, "vCPU_hours": 2.4, "longest_run": "Our DFT code, RPBE single point with band energies (14 atoms, 108 k-points, bands at 101 k-points, spin-polarised): 65 s on 16 vCPUs (AMD EPYC)"}], "GGAs with dispersion forces": [{"method": "BEEF-vdW", "program": "VASP 6.6.1", "qualified_as": {"net spin moment": "in its own antiferromagnetic order"}, "caution": "Some of these results are doubtful; see the notes after them.", "values": {"magnetic order": "antiferromagnetic", "net spin moment": 0.0, "spin moment of Eu": 6.88}}, {"method": "optB86b-vdW", "program": "VASP 6.6.1", "qualified_as": {"net spin moment": "in its own antiferromagnetic order"}, "caution": "Some of these results are doubtful; see the notes after them.", "values": {"magnetic order": "antiferromagnetic", "net spin moment": 0.0, "spin moment of Eu": 6.75}}, {"method": "optB88-vdW", "program": "VASP 6.6.1", "qualified_as": {"net spin moment": "in its own antiferromagnetic order"}, "caution": "Some of these results are doubtful; see the notes after them.", "values": {"magnetic order": "antiferromagnetic", "net spin moment": 0.0, "spin moment of Eu": 6.77}}, {"method": "PBE+D3", "program": "our DFT code", "qualified_as": {"net spin moment": "in its own antiferromagnetic order"}, "values": {"magnetic order": "antiferromagnetic", "net spin moment": 0.0, "spin moment of Eu": 6.76}, "vCPU_hours": 3.4, "longest_run": "Our DFT code, PBE+D3 single point with band energies (14 atoms, 108 k-points, bands at 148 k-points, spin-polarised): 1.8 min on 16 vCPUs (Intel Xeon)"}, {"method": "rev-vdW-DF2", "program": "VASP 6.6.1", "qualified_as": {"net spin moment": "in its own antiferromagnetic order"}, "caution": "Some of these results are doubtful; see the notes after them.", "values": {"magnetic order": "antiferromagnetic", "net spin moment": 0.0, "spin moment of Eu": 6.75}}, {"method": "revPBE+D3", "program": "our DFT code", "qualified_as": {"net spin moment": "in its own antiferromagnetic order"}, "values": {"magnetic order": "antiferromagnetic", "net spin moment": 0.0, "spin moment of Eu": 6.76}, "vCPU_hours": 1.9, "longest_run": "Our DFT code, revPBE+D3 single point (28 atoms, 72 k-points, spin-polarised, light settings): 76 s on 16 vCPUs (Intel Xeon)"}, {"method": "rVV10", "program": "VASP 6.6.1", "qualified_as": {"net spin moment": "in its own antiferromagnetic order"}, "values": {"magnetic order": "antiferromagnetic", "net spin moment": 0.0, "spin moment of Eu": 6.73}}, {"method": "vdW-DF-cx", "program": "VASP 6.6.1", "qualified_as": {"net spin moment": "in its own antiferromagnetic order"}, "caution": "Some of these results are doubtful; see the notes after them.", "values": {"magnetic order": "antiferromagnetic", "net spin moment": 0.0, "spin moment of Eu": 6.74}}, {"method": "vdW-DF2", "program": "VASP 6.6.1", "qualified_as": {"net spin moment": "in its own antiferromagnetic order"}, "caution": "Some of these results are doubtful; see the notes after them.", "values": {"magnetic order": "antiferromagnetic", "net spin moment": 0.0, "spin moment of Eu": 6.79}}, {"method": "vdW-DF3-opt2", "program": "VASP 6.6.1", "qualified_as": {"net spin moment": "in its own antiferromagnetic order"}, "caution": "Some of these results are doubtful; see the notes after them.", "values": {"magnetic order": "antiferromagnetic", "net spin moment": 0.0, "spin moment of Eu": 6.75}}], "meta-GGAs": [{"method": "LAK", "program": "VASP 6.6.1", "qualified_as": {"magnetic order": "undecided", "net spin moment": "in its own antiferromagnetic order"}, "values": {"magnetic order": "antiferromagnetic", "net spin moment": 0.0, "spin moment of Eu": 6.91}}, {"method": "r²SCAN", "program": "our DFT code", "qualified_as": {"net spin moment": "in its own antiferromagnetic order"}, "values": {"magnetic order": "antiferromagnetic", "net spin moment": 0.0, "spin moment of Eu": 6.87}, "vCPU_hours": 2.5, "longest_run": "Our DFT code, r²SCAN single point with band energies (28 atoms, 48 k-points, bands at 71 k-points, spin-polarised): 1.9 min on 16 vCPUs (AMD EPYC)"}, {"method": "r²SCAN", "program": "VASP 6.6.1", "qualified_as": {"net spin moment": "in its own antiferromagnetic order"}, "values": {"magnetic order": "antiferromagnetic", "net spin moment": 0.0, "spin moment of Eu": 6.84}}, {"method": "r²SCAN+D3", "program": "our DFT code", "qualified_as": {"net spin moment": "in its own antiferromagnetic order"}, "values": {"magnetic order": "antiferromagnetic", "net spin moment": 0.0, "spin moment of Eu": 6.86}, "vCPU_hours": 4.6, "longest_run": "Our DFT code, r²SCAN+D3 single point with band energies (28 atoms, 128 k-points, bands at 71 k-points, spin-polarised): 5.6 min on 16 vCPUs (Intel Xeon)"}, {"method": "r²SCAN+D4", "program": "our DFT code", "qualified_as": {"net spin moment": "in its own antiferromagnetic order"}, "values": {"magnetic order": "antiferromagnetic", "net spin moment": 0.0, "spin moment of Eu": 6.86}, "vCPU_hours": 4.3, "longest_run": "Our DFT code, r²SCAN+D4 single point with band energies (28 atoms, 128 k-points, bands at 71 k-points, spin-polarised): 4.1 min on 16 vCPUs (AMD EPYC)"}, {"method": "r²SCAN+rVV10", "program": "our DFT code", "qualified_as": {"net spin moment": "in its own antiferromagnetic order"}, "values": {"magnetic order": "antiferromagnetic", "net spin moment": 0.0, "spin moment of Eu": 6.85}, "vCPU_hours": 4.2, "longest_run": "Our DFT code, r²SCAN+rVV10 single point with band energies (28 atoms, 128 k-points, bands at 71 k-points, spin-polarised): 3.6 min on 16 vCPUs (Intel Xeon)"}], "hybrid functionals": [{"method": "B3LYP", "program": "our DFT code", "qualified_as": {"magnetic order": "undecided", "net spin moment": "in its own antiferromagnetic order"}, "values": {"magnetic order": "antiferromagnetic", "net spin moment": 0.0, "spin moment of Eu": 6.94}, "vCPU_hours": 19, "longest_run": "Our DFT code, B3LYP single point (28 atoms, 2×2×2 k-mesh, spin-polarised): 9.4 min on 32 vCPUs (AMD EPYC)"}, {"method": "HSE06", "program": "our DFT code", "qualified_as": {"magnetic order": "undecided", "net spin moment": "in its own antiferromagnetic order"}, "values": {"magnetic order": "antiferromagnetic", "net spin moment": 0.0, "spin moment of Eu": 6.94}, "vCPU_hours": 19, "longest_run": "Our DFT code, HSE06 single point (28 atoms, 2×2×2 k-mesh, spin-polarised): 17 min on 32 vCPUs (Intel Xeon)"}, {"method": "HSE06+D3", "program": "our DFT code", "qualified_as": {"magnetic order": "undecided", "net spin moment": "in its own antiferromagnetic order"}, "values": {"magnetic order": "antiferromagnetic", "net spin moment": 0.0, "spin moment of Eu": 6.92}, "vCPU_hours": 15, "longest_run": "Our DFT code, HSE06+D3 single point (28 atoms, 2×2×2 k-mesh, spin-polarised): 9.5 min on 32 vCPUs (AMD EPYC)"}, {"method": "HSEsol", "program": "our DFT code", "qualified_as": {"magnetic order": "undecided", "net spin moment": "in its own antiferromagnetic order"}, "values": {"magnetic order": "antiferromagnetic", "net spin moment": 0.0, "spin moment of Eu": 6.93}, "vCPU_hours": 45, "longest_run": "Our DFT code, HSEsol relaxation (28 atoms, 2×2×2 k-mesh, spin-polarised, 5 steps): 24 min on 32 vCPUs (AMD EPYC)"}, {"method": "PBE0", "program": "our DFT code", "qualified_as": {"magnetic order": "undecided", "net spin moment": "in its own antiferromagnetic order"}, "values": {"magnetic order": "antiferromagnetic", "net spin moment": 0.0, "spin moment of Eu": 6.94}, "vCPU_hours": 15, "longest_run": "Our DFT code, PBE0 single point (28 atoms, 2×2×2 k-mesh, spin-polarised): 8.3 min on 32 vCPUs (AMD EPYC)"}, {"method": "r²SCAN0", "program": "our DFT code", "qualified_as": {"magnetic order": "undecided", "net spin moment": "in its own antiferromagnetic order"}, "values": {"magnetic order": "antiferromagnetic", "net spin moment": 0.0, "spin moment of Eu": 6.96}, "vCPU_hours": 16, "longest_run": "Our DFT code, r²SCAN0 single point (28 atoms, 2×2×2 k-mesh, spin-polarised): 9.7 min on 32 vCPUs (Intel Xeon)"}, {"method": "r²SCANh", "program": "our DFT code", "qualified_as": {"magnetic order": "undecided", "net spin moment": "in its own antiferromagnetic order"}, "values": {"magnetic order": "antiferromagnetic", "net spin moment": 0.0, "spin moment of Eu": 6.93}, "vCPU_hours": 12, "longest_run": "Our DFT code, r²SCANh single point (28 atoms, 2×2×2 k-mesh, spin-polarised): 6.5 min on 32 vCPUs (AMD EPYC)"}]}, "without_a_value": [{"methods": ["r²SCAN in ABINIT"], "why": "It gave no result. The electrons did not reach self-consistency."}, {"methods": ["SCAN in VASP"], "why": "Our set-up doesn't run it."}, {"methods": ["revTPSS in VASP"], "why": "Our set-up doesn't run it."}, {"methods": ["MS2 in VASP"], "why": "Our set-up doesn't run it."}, {"methods": ["r²SCAN-L in VASP"], "why": "Our set-up doesn't run it."}, {"methods": ["OFR2 in VASP"], "why": "Our set-up doesn't run it."}, {"methods": ["linear response for U and V", "linear response for U and V in r²SCAN"], "why": "Our set-up doesn't run it: Linear response is set up here to give a U to the d shells of Sc to Cu, Y to Ag and Hf to Au, and this crystal has none of those."}], "notes_on_the_results": {"notes_on_several_methods": [{"methods": ["AM05", "PBE in VASP 6.6.1", "PBEsol in VASP 6.6.1", "BEEF-vdW", "optB86b-vdW", "optB88-vdW", "rev-vdW-DF2", "vdW-DF-cx", "vdW-DF2", "vdW-DF3-opt2"], "note": "The order that is lowest in the list has no final run to set against this one, so the pattern of the opposed spins is in doubt."}]}}